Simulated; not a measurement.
{"formula": "BaGe4O9", "space_group": "P321", "property": "point defect", "of": {"defect": "F on O's site", "site": ["O", "6g", 0.1115, 0.7868, 0.6916]}, "method": {"name": "HSE06 supercell at one k-point, with the atoms held where r²SCAN left them after a search in PBEsol, and corrected for its size", "program": "VASP 6.6.1, with our DFT code for the band gap and the permittivities, and pydefect 0.10.1 for the correction", "known_error": "Twenty donors' levels were 0.13 eV from measured ones on average, but the eight deeper than 0.1 eV were 0.3 off and the worst 1.2."}, "notes": ["Only the nearest neighbours are listed, so longer bonds may be left out.", "The remaining notes are on the crystal's structure and ground state.", "The gap in r²SCAN is typically 20 to 30% too narrow, by our tests."], "caution": "Some of these results are doubtful; see the notes after them.", "structure": {"cell": {"a": 11.649, "c": 4.755}, "sites": [["Ba", "3e", 0.332, 0, 0], ["Ge", "1a", 0, 0, 0], ["Ge", "2d", "1/3", "2/3", 0.1011], ["Ge", "3f", 0.821, 0, 0.5], ["Ge", "6g", 0.1498, 0.6625, 0.5916], ["O", "3f", 0.5179, 0, 0.5], ["O", "6g", 0.0636, 0.1519, 0.2352], ["O", "6g", 0.1115, 0.7868, 0.6916], ["O", "6g", 0.182, 0.5885, 0.8753], ["O", "6g", 0.2501, 0.5137, 0.3256]], "relaxed_in": "r²SCAN", "starting_structure": "a calculated one from the Materials Project"}, "values": {"host_band_gap_eV": 5.2, "stable_charges": [1, -1], "transition_levels": [{"charges": "+1/-1", "above_valence_band_eV": 4.0, "below_conduction_band_eV": 1.2}]}, "ground_state": {"method": "r²SCAN", "program": "our DFT code", "energy_above_hull_meV_per_atom": 0, "magnetic_order": "none"}, "notes_on_the_results": {"notes": ["Charges from +1 to −1 were calculated, in a supercell of 84 atoms whose images lie 9.5 Å apart. There, at one mean-value k-point, away from Γ, VASP relaxed 13 defect structures with PBEsol, and then, with r²SCAN, the best at each charge that the defect held. A relaxation stops, often at its first step in the second functional, once it is predicted to gain under 4 meV more in the first or 8 meV in the second, and that gain is counted. One that runs out of steps may have up to 50 meV left. The size correction (after Kumagai and Oba) uses a static permittivity of 9.8 to 12.0 by axis. Of three sites it is on the one that is lowest at a charge of +1, by 0.04 and 0.04 eV in PBEsol. Its other charges were started only there, and on another site its levels may differ. Of the nine sites that O has, only three were calculated.", "VASP then ran HSE06 on four of the defect's structures and on the perfect cell, with the atoms held. Those are the states that were stable in r²SCAN or might become so, and the hybrid hasn't tested any other charge. The valence-band top is the perfect cell's highest level, moved by r²SCAN's step from its k-point to the true top, and the gap of 5.2 eV is HSE06's by our DFT code.", "As the Fermi level rises through the gap, the defect's charge goes from +1 to −1. (+1/−1) lies 4.00 eV above the valence-band top and 1.20 eV below the conduction-band bottom. It takes more than one electron at once (negative U), and there the charge 0 lies 0.64 eV higher.", "Counting from the valence-band top, the study from r²SCAN's energies, in the same gap, has (+1/−1) at 3.88 eV.", "At a charge of +1, it has 2 Ge at 2.01 Å, where O had 2 Ge at 1.78 Å, and lies 0.3 Å off the site. At a charge of −1, it has 1 Ge at 1.85 Å and 1 Ba at 2.63 Å, where O had 2 Ge at 1.78 Å (of which 1 Ge is now 2.85 Å away), and lies 1.3 Å off the site.", "HSE06 often makes so wide a gap too narrow, by a few tenths of an eV or, in the widest, by over 2 eV, so levels may lie further from one edge or both than is given, and one just inside the true gap may be missed.", "The remaining notes are on the crystal's structure and ground state.", "The crystal's relaxation began in space group P3 with 42 atoms in the primitive cell, and ended within 0.03 Å of the higher symmetry of space group P321."]}, "run_times": {"this_property": ["Our DFT code, r²SCAN single point (42 atoms, 20 k-points): 30 s on 4 vCPUs (AMD EPYC).", "Our DFT code, r²SCAN single point (42 atoms, 81 k-points): 27 s on 16 vCPUs (AMD EPYC).", "Our DFT code, HSE06 single point with band energies (42 atoms, 16 k-points, bands at 2 k-points): 5.9 min on 16 vCPUs (AMD EPYC).", "Our DFT code, r²SCAN single point with band energies (42 atoms, 45 k-points, bands at 4 k-points): 21 s on 16 vCPUs (AMD EPYC).", "Our DFT code, r²SCAN DFPT Γ-point phonons, permittivity and Born charges with their ground state (42 atoms, 20 k-points, further k-points of its own for the field's response): 5.1 min on 16 vCPUs (AMD EPYC).", "pydefect, finite-size charge corrections, 18 runs: 2 to 3 s each on 4 vCPUs (AMD EPYC), summing to 40 s.", "Its runs, timed or not, include those on the perfect crystal, and the semilocal search for the defect's structures."]}}